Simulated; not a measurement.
{"compound": "Pd(C8H12NO4)2", "formula": "C16H24N2O8Pd", "g_per_mol": 478.8, "ligands_with_charges_guessed_from_their_bond_lengths": {"C8H12NO4": "CCC(=N)C(C(=O)OC)=C([O-])OC, bound by 1 N and 1 O"}, "crystal": "The start is a measured structure (at 293 K, Marino Basato et al., 1998, doi:10.1021/ic9716114; COD 4323236). As it's used here, it's in P2_1/c and is made of molecules, with 4 C16H24N2O8Pd in a primitive cell.", "method": "Plane-wave PAW DFT in VASP 6.6.1, at 520 eV, without spin–orbit coupling. rev-vdW-DF2 relaxed the crystal, with its cell and in its starting symmetry unless a mode at Γ proved clearly unstable, and the free molecule. r²SCAN-D4, r²SCAN+rVV10 and, in all but the dearest crystals, PBE0-D4 are single points on those structures. The compound is taken to stay this crystal and to evaporate whole: melting, other crystal forms, the loss of a ligand and decomposition weren't calculated, so a value doesn't show that it can be sublimed. Each molecule is in a cube that keeps it over 9 Å from its images, with a dipole correction. The crystal's k-mesh is 2×2×1 for its energies, in a primitive cell of 8.1×12.0×19.3 Å, and repeats over at least 10.5 Å for its relaxation. PBE0's exact exchange is cut off at 7 Å in both phases. No larger or smaller molecule was tried in the vapour. Its vibrations weren't calculated, so it has no vapour pressure, and the crystal's stability is untested.", "known_errors": ["In a check against measurements, rev-vdW-DF2 met our marks for enthalpies and temperatures, but missed our mark for changes between like compounds. They're mostly halides, carbonyls, cyclopentadienyls and β-diketonates, with no amide or alkoxide. Some vibrations, single points and gases' shapes were redone after its first scores.", "On 69 measured crystals the enthalpy's mean error was 13% in rev-vdW-DF2, 13% in r²SCAN-D4, 19% in r²SCAN+rVV10 and 11% in PBE0-D4, with biases of +8%, +3%, +17% and +3%. Part of that is the measurements', as two of one compound differ by 13% on average, in the 39 that have several. In rev-vdW-DF2 the change between 92 like pairs was off by 14 kJ/mol (81% of its mean size), with the right sign in 40 of the 53 changes of 10 kJ/mol or more.", "On 29, the kelvins at which a measured pressure is reached were off by 8%, 12%, 8% and 12%, in that order of methods, and the pressures by a mean 1.0, 1.6, 1.0 and 1.7 powers of ten. For the 16 metal-organics, hypothetical packings included, log10 of the calculated pressure over the measured one averaged +1.2, +1.9, +0.1 and +2.4, and 9 M(acac)3's entropies of sublimation were 12 to 20% too high, which r²SCAN+rVV10's high enthalpies offset.", "Hypothetical packings were off by 24% in 25 enthalpies and 15% in 6 temperatures, in rev-vdW-DF2. The worst temperature, ZrBr4's, was off by -44%.", "A second DFT program, our DFT code, repeated 44 early crystals' static energies on the same structures. It differed by a mean 1.5% in r²SCAN+rVV10, but was always lower in rev-vdW-DF2: by 4 to 7% for compounds with carbon, and by up to 18% for halides.", "In small crystals, 680 eV (six tested) or finer grids (five) moved the static energies by 0.6% at most. Another 3 Å on the least vacuum and the mesh's least repeat (eleven) moved them by up to 0.3%, or 2% in SbI3. A larger cell for the vibrations moved six crystals' entropies by up to 1.6%, and their lowest optical modes by up to 7%, but in 39 whose first cell had forces of over 0.04 eV/Å it moved the entropy by up to 6%, and in 17 of those a low mode by 10 to 58%. ", "For a random 30 early molecules of over 35 atoms, a longer search of the gas's shapes, from another seed, gained at most 0.6 kJ/mol (0.3% of the static energy). "], "spin": {"net_unpaired_electrons": "0", "about": "No other spin of the crystal's own molecule was calculated."}, "sublimation": [{"change": "Pd(C8H12NO4)2, crystal → Pd(C8H12NO4)2, gas", "static_energy_kJ_per_mol": {"rev-vdW-DF2": 201.2, "r²SCAN-D4": 194.1, "r²SCAN+rVV10": 218.3, "PBE0-D4": 178.9, "range": "39.4 kJ/mol, 20% of their mean size"}, "enthalpy_at_298_K_kJ_per_mol_guessed_as_2RT_less": {"rev-vdW-DF2": 196.2, "r²SCAN-D4": 189.2, "r²SCAN+rVV10": 213.3, "PBE0-D4": 174.0, "range": "39.3 kJ/mol, 20% of their mean size"}}], "parts_of_the_first_static_energy_kJ_per_mol": {"parting_the_rigid_molecules_in_rev-vdW-DF2": 217.1, "their_relaxing_in_the_gas_in_rev-vdW-DF2": -15.9, "the_D4_term_of_r²SCAN-D4": 98.5, "the_D4_term_of_PBE0-D4": 167.1}, "in_rev-vdW-DF2": {"mean_bonds_Å": {"measured": {"Pd–O": 1.999, "Pd–N": 1.959}, "relaxed_crystal": {"Pd–O": 2.009, "Pd–N": 1.962}, "gas": {"Pd–O": 2.014, "Pd–N": 1.955}}, "crystal": {"density_g_per_cm3": 1.7, "short_contacts_between_molecules_Å": {"O···H": 1.92, "C···H": 2.64, "N···H": 2.55, "Pd···C": 3.69}, "space_group": "P2_1/c", "hall_symbol": "-P 2ybc", "cell_Å_and_degrees": [12.032, 8.09, 21.958, 90.0, 118.929, 90.0], "fractional_sites": "Pd 0.6579 0.1288 0.6475; O 0.2790 0.7442 0.6515; O 0.1196 0.3700 0.6845; O 0.1734 0.9826 0.6048; O 0.0198 0.3198 0.5690; O 0.2735 0.0523 0.5228; O 0.7781 0.3828 0.5249; O 0.4711 0.1505 0.5804; O 0.6830 0.2481 0.5749; N 0.6208 0.0155 0.7146; N 0.8422 0.1014 0.7046; C 0.2803 0.8885 0.6338; C 0.0247 0.3181 0.6317; C 0.3846 0.0647 0.5830; C 0.7877 0.2888 0.5781; C 0.3934 0.9783 0.6413; C 0.9121 0.2488 0.6322; C 0.5095 0.9671 0.7059; C 0.9325 0.1483 0.6907; C 0.0563 0.8935 0.5839; C 0.1299 0.3896 0.5680; C 0.2663 0.1394 0.4634; C 0.6501 0.4139 0.4693; C 0.4322 0.0182 0.7936; C 0.1305 0.1466 0.8120; C 0.5051 0.9030 0.7696; C 0.0633 0.0749 0.7382; H 0.6942 0.0032 0.7644; H 0.8713 0.0207 0.7460; H 0.9809 0.9860 0.5593; H 0.0558 0.8372 0.6295; H 0.0459 0.7968 0.5464; H 0.1030 0.4024 0.5129; H 0.2101 0.3034 0.5942; H 0.1541 0.5108 0.5938; H 0.1791 0.0942 0.4189; H 0.3487 0.1110 0.4563; H 0.2603 0.2735 0.4696; H 0.5965 0.4887 0.4882; H 0.6002 0.2967 0.4478; H 0.6624 0.4810 0.4298; H 0.4209 0.9572 0.8352; H 0.3365 0.0467 0.7509; H 0.4830 0.1356 0.8137; H 0.2193 0.0782 0.8440; H 0.0708 0.1364 0.8373; H 0.1552 0.2772 0.8113; H 0.6033 0.8860 0.8117; H 0.4592 0.7811 0.7576; H 0.0488 0.9411 0.7416; H 0.1249 0.0881 0.7146"}, "gas": {"Pd(C8H12NO4)2": {"search": "The learned potential OrbMol-v2 relaxed 40 shaken starts, with any groups turned, and no other isomer tried. DFT relaxed the shape that it has in the crystal's start, and the potential's lowest. The first ended lower, by 1.5 kJ/mol.", "ligand_atoms_at_bonding_distance": "Pd has 2 N and 2 O", "dipole_D": 1.02, "structure_Å": "Pd -0.104 0.096 0.138; O 2.107 -2.835 4.460; O -3.131 3.273 -3.470; O 2.309 -4.165 2.640; O -1.042 4.146 -3.447; O 3.242 -2.247 0.983; O 0.310 1.836 -3.629; O 1.627 -0.933 0.183; O 0.428 0.737 -1.694; N -0.565 -0.574 1.915; N -1.760 1.128 0.025; C 1.947 -3.004 3.256; C -1.973 3.226 -3.066; C 2.006 -1.711 1.117; C -0.205 1.581 -2.406; C 1.318 -2.042 2.315; C -1.430 2.241 -2.100; C 0.086 -1.439 2.678; C -2.177 1.947 -0.929; C 3.016 -5.102 3.478; C -1.481 5.066 -4.468; C 3.955 -1.924 -0.228; C 1.550 1.175 -3.956; C -1.231 -3.235 3.882; C -4.672 1.661 -1.214; C -0.604 -1.836 3.969; C -3.543 2.564 -0.693; H -1.442 -0.254 2.332; H -2.421 1.048 0.800; H 3.267 -5.945 2.825; H 2.380 -5.431 4.312; H 3.926 -4.639 3.887; H -0.611 5.694 -4.686; H -2.321 5.675 -4.105; H -1.802 4.517 -5.365; H 4.904 -2.465 -0.147; H 4.130 -0.842 -0.300; H 3.392 -2.259 -1.110; H 1.422 0.084 -3.950; H 2.336 1.451 -3.239; H 1.801 1.530 -4.961; H -1.758 -3.474 4.817; H -0.466 -4.008 3.721; H -1.953 -3.295 3.053; H -5.651 2.112 -0.995; H -4.638 0.669 -0.737; H -4.585 1.536 -2.301; H -1.390 -1.092 4.183; H 0.120 -1.801 4.794; H -3.659 2.721 0.393; H -3.612 3.547 -1.175"}}}, "run_times": ["r²SCAN single point on a molecule, to choose its spin, in VASP (51 atoms): 102 s on 16 vCPUs (AMD EPYC).", "rev-vdW-DF2 relaxation of a crystal and its cell in VASP (204 atoms): 1,605 s on 32 vCPUs (AMD EPYC).", "single points on a crystal, up to r²SCAN+rVV10, in VASP (204 atoms): 818 s on 32 vCPUs (AMD EPYC).", "single points on a crystal, up to PBE0, in VASP (204 atoms): 3,883 s on 32 vCPUs (Intel Xeon).", "rev-vdW-DF2 single point on a molecule in its crystal's shape, in VASP (51 atoms): 228 s on 16 vCPUs (Intel Xeon).", "a search of a molecule's shapes, with the learned potential OrbMol-v2 (51 atoms): 245 s on 8 vCPUs (AMD EPYC).", "rev-vdW-DF2 relaxation of a molecule in VASP, 2 runs (51 atoms): 1,720 to 2,531 s each on 16 vCPUs (AMD EPYC, Intel Xeon).", "single points on a molecule, up to r²SCAN+rVV10, in VASP (51 atoms): 661 s on 16 vCPUs (AMD EPYC).", "single points on a molecule, up to PBE0, in VASP (51 atoms): 1,147 s on 16 vCPUs (Intel Xeon)."]}